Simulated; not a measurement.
{"formula": "Ca6GaAl", "space_group": "I4/mmm", "property": "plasma frequency and Fermi velocity", "method": {"name": "r²SCAN", "program": "The DFT code and BoltzTraP2 26.3.1", "known_error": "In our tests on 28 metals, its plasma frequencies missed the measured ones by 13% in the median and were mostly too high, most of all in the magnets Fe and FeSn, at 1.7 and 2.6 times the measured."}, "notes": ["BoltzTraP2 interpolated the bands from 1368 irreducible k-points. The sums over the Fermi surface are at 300 K, without spin–orbit coupling. The plasma frequency is Drude's, unscreened. All electrons are taken to have one mean free path λ, which isn't calculated. Correlations that make electrons heavier are left out."], "structure": {"cell": {"a": 5.314, "c": 19.109}, "sites": [["Ca", "4e", 0, 0, 0.251], ["Ca", "8g", 0, 0.5, 0.0933], ["Ga", "2a", 0, 0, 0], ["Al", "2b", 0, 0, 0.5]], "relaxed_in": "r²SCAN", "starting_structure": "a calculated one from the Alexandria database"}, "values": {"plasma_frequency_eV": 4.04, "rms_fermi_velocity_1e5_m_per_s": 5.38, "resistivity_times_mean_free_path_1e-16_ohm_m2": 17.4, "lowest_plasma_frequency_eV": 3.81, "highest_plasma_frequency_eV": 4.47, "resistivity_times_mean_free_path_along_best_axis_1e-16_ohm_m2": 14.0, "resistivity_times_mean_free_path_along_worst_axis_1e-16_ohm_m2": 19.9}, "ground_state": {"method": "r²SCAN", "program": "dft", "energy_above_hull_meV_per_atom": 66, "magnetic_order": "none"}, "notes_on_the_results": {"notes": ["The plasma frequency is 3.81 eV in the ab plane and 4.47 along c, with a root mean square of 4.04. On their own k-mesh, these sums have 0.73 states per eV and atom at the Fermi level.", "The resistivity times λ is 19.9 × 10⁻¹⁶ Ω m² in the ab plane and 14.0 along c, with a harmonic mean of 17.4."]}, "run_times": {"this_property": ["r²SCAN single point with band energies (8 atoms, 243 k-points, bands at 38 k-points): 12 s on 4 vCPUs (AMD EPYC).", "r²SCAN single point with band energies, 8 runs (8 atoms, 243 k-points): from 7 s (bands at 210 k-points) to 20 s (bands at 1,368 k-points) on 16 vCPUs (AMD EPYC), summing to 1.7 min.", "BoltzTraP2, band interpolation and Boltzmann transport, 5 runs (8 atoms): from 3 s (6 bands, 38 irreducible k-points) to 13 s (7 bands, 1,368 irreducible k-points) on 4 vCPUs (AMD EPYC), summing to 29 s.", "Together these used 30 vCPU-minutes."]}}